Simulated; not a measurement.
{"formula": "BaSrCu2O4", "space_group": "Amm2", "property": "a calculation that gave no result", "of": {"calculation": "a switching path"}, "method": {"name": "a switching path, for the crystal as relaxed in r²SCAN", "program": "The DFT code for the ground state"}, "notes": ["The remaining notes are on the crystal's structure and ground state.", "r²SCAN can choose the wrong magnetic order, or give one to a crystal that really has none."], "caution": "The crystal's structure or ground state is in some doubt; see the notes after the results.", "structure": {"cell": {"a": 3.974, "b": 3.785, "c": 16.406}, "sites": [["Ba", "2a", 0, 0, 0], ["Sr", "2b", 0.5, 0, 0.3319], ["Cu", "2a", 0, 0, 0.7288], ["Cu", "2b", 0.5, 0, 0.6064], ["O", "2a", 0, 0, 0.6151], ["O", "2a", 0, 0, 0.8427], ["O", "2b", 0.5, 0, 0.4887], ["O", "2b", 0.5, 0, 0.7226]], "relaxed_in": "r²SCAN", "starting_structure": "a calculated one from the Open Quantum Materials Database"}, "ground_state": {"method": "r²SCAN", "program": "dft", "energy_above_hull_meV_per_atom": 21, "magnetic_order": "antiferromagnetic"}, "notes_on_the_results": {"notes": ["The polarisation would be the change from a reference, a non-polar structure halfway to the reversed crystal, and each one that DFT was given couldn't be relaxed, or changed too far as it relaxed. The search found only far references, which take a large shear, or a shift of over 1.2 Å for some atom or 0.56 Å as a root mean square. A real crystal may well not switch by so long a route. Of three far references that were found, DFT was given only the nearest two.", "The remaining notes are on the crystal's structure and ground state.", "Without a U, the gap in r²SCAN of a compound with moments on an open d shell can be several times too narrow."]}, "run_times": {"this_calculation": ["The learned potential PET-OMat, screening of polarisation-switching paths (16 atoms, 3 paths): 34 s on 4 vCPUs (AMD EPYC).", "r²SCAN relaxation, 7 runs (16 atoms): from 17 s (75 k-points, spin-polarised, 4 steps) to 84 s (90 k-points, spin-polarised, 28 steps) on 16 vCPUs (AMD EPYC), summing to 5.7 min.", "Together these used 93 vCPU-minutes."]}}